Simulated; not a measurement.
{"formula": "BiGe2Te4", "space_group": "Cmcm", "property": "band gap", "method": {"name": "HSE06, without phonons or spin–orbit coupling", "program": "dft", "known_error": "In our tests HSE06 closed several narrow gaps, of up to 0.3 eV, and an optical one of 0.75 eV. A zero can also be false where the real crystal has a lower symmetry."}, "notes": ["The calculation keeps the crystal's symmetry, so it could miss a gap that needs orbitals or charges to order, or atoms to pair."], "values": {"band_gap_eV": 0.0, "band_gap_with_spin_orbit_eV": null}, "structure": {"cell": {"a": 4.198, "b": 13.647, "c": 14.149}, "sites": [["Bi", "4c", 0, 0.0887, 0.25], ["Ge", "8f", 0, 0.3608, 0.0547], ["Te", "4a", 0, 0, 0], ["Te", "4c", 0, 0.4326, 0.25], ["Te", "8f", 0, 0.2699, 0.6224]], "relaxed_in": "r²SCAN+rVV10", "starting_structure": "a calculated one from the Alexandria database"}, "ground_state": {"method": "r²SCAN+rVV10", "program": "dft", "energy_above_hull_meV_per_atom": 127, "band_gap_eV": 0.0, "band_gap_with_spin_orbit_eV": 0.0, "magnetic_order": "none"}, "notes_on_the_results": {"notes": ["HSE06 with spin–orbit coupling wasn't run, since so plain a metal would have no gap with it either."]}, "run_times": {"this_property": ["HSE06 single point with band energies (14 atoms, 40 k-points, bands at 13 k-points): 3.6 min on 32 vCPUs (AMD EPYC)."]}}